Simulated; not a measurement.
{"formula": "C20H6F10N2", "space_group": "P-1", "property": "band gap under pressure", "method": {"name": "r²SCAN+rVV10, from cells of slightly less and more volume with the shape and atoms relaxed, at 0 K", "program": "dft", "known_error": "In our tests of r²SCAN on nine mostly stiff crystals without moments, the gap's dE/d ln V was on average 1.0 eV from the measured one and its dE/dP 7 meV per GPa, though a soft crystal's error per GPa can be many times that."}, "notes": ["Its molecules, chains or layers are only weakly bound to one another, so the modulus, and any slope per GPa, is rough."], "caution": "Some of these results are doubtful; see the notes after them.", "structure": {"cell": {"a": 5.735, "b": 7.78, "c": 9.871, "alpha": 111.59, "beta": 99.53, "gamma": 96.3}, "sites": [["C", "2i", 0.0423, 0.3582, 0.2042], ["C", "2i", 0.1847, 0.6939, 0.2379], ["C", "2i", 0.2238, 0.5277, 0.255], ["C", "2i", 0.2661, 0.0061, 0.9368], ["C", "2i", 0.3221, 0.8357, 0.9388], ["C", "2i", 0.3644, 0.8513, 0.2906], ["C", "2i", 0.3613, 0.3138, 0.6193], ["C", "2i", 0.4062, 0.1527, 0.6401], ["C", "2i", 0.442, 0.1665, 0.9962], ["C", "2i", 0.4557, 0.5312, 0.3291], ["H", "2i", 0.091, 0.2541, 0.2483], ["H", "2i", 0.085, 0.0143, 0.8904], ["H", "2i", 0.401, 0.2986, 0.9944], ["N", "2i", 0.1588, 0.6663, 0.886], ["F", "2i", 0.0314, 0.2901, 0.8243], ["F", "2i", 0.1442, 0.3181, 0.5492], ["F", "2i", 0.2322, 0.0031, 0.5932], ["F", "2i", 0.3169, 1.0097, 0.2786], ["F", "2i", 0.4927, 0.6204, 0.6479]], "relaxed_in": "r²SCAN+rVV10", "starting_structure": "a measured one from the Crystallography Open Database"}, "values": {"gap_slope_with_pressure_meV_per_GPa": -98.4, "gap_slope_with_log_volume_eV": 1.41, "least_direct_gap_slope_with_log_volume_eV": 0.98, "hydrostatic_bulk_modulus_GPa": 14.3}, "ground_state": {"method": "r²SCAN+rVV10", "program": "dft", "energy_above_hull_meV_per_atom": 364, "band_gap_eV": 1.93, "magnetic_order": "none"}, "notes_on_the_results": {"notes": ["With 2% less and more volume (steps of 0.02 in ln V), and the shape and atoms relaxed, the pressure changes by +0.31 and −0.26 GPa, which is a bulk modulus of 14.3 GPa. Each 1% of volume changes a by 0.31%, b by 0.25% and c by 0.49%, and the angles too.", "The r²SCAN+rVV10 gap changes by −29 meV when squeezed and by +27 meV when stretched, so dE/d ln V is 1.41 eV and dE/dP is −98.4 meV per GPa.", "The least direct gap changes by −20 meV when squeezed and by +19 meV when stretched, so its dE/d ln V is 0.98 eV and its dE/dP is −68.8 meV per GPa.", "A slope of under 1 eV in the volume is within the method's error, so even its sign is unsure.", "The remaining notes are on the crystal's structure and ground state.", "Its volume ends 8% smaller than in the measured structure from which it began. The calculation leaves out thermal and zero-point expansion.", "In our tests on crystals of molecules, so narrow a gap in r²SCAN+rVV10 was typically 25 to 40% narrower than HSE06's, which may itself be too narrow."]}, "run_times": {"this_property": ["r²SCAN+rVV10 relaxation in a fixed cell, 11 runs (38 atoms, 112 k-points): from 32 s (1 step) to 2.1 min (7 steps) on 16 vCPUs (Intel Xeon), summing to 15 min.", "r²SCAN+rVV10 single point with band energies, 3 runs (38 atoms, 30 k-points, bands at 79 k-points): 17 to 22 s each on 16 vCPUs (Intel Xeon), summing to 57 s.", "Together these used 4.2 vCPU-hours."]}}